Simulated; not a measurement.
{"formula": "Ca3In11", "space_group": "Immm", "property": "relaxed structure and formation energy", "method": {"name": "r²SCAN", "program": "dft", "known_error": "On alloys and other crystals with few anions or none in our tests, it missed measured formation enthalpies by 0.05 eV per atom and volumes by 1.5% on average. Its competing phases and elements may have used any of our builds. Put on one zero, their energies agreed within 0.13 meV per atom in nine of ten, but about one magnetic run in fifty ended in another state."}, "notes": ["A learned potential took the relaxation's first steps, and DFT finished it. No distortion of lower symmetry was looked for, except any that an order of spins or orbitals brings, so the crystal may be unstable against one.", "The hull is built from a list of measured and predicted phases of these elements, in the same method. Most of those were relaxed by a learned potential and then loosely by DFT, which in a few left the potential's cell as it was.", "The states at the Fermi level are averaged over about 0.1 eV.", "A label such as Ca1 counts that element's sites, in the structure's order.", "The formation energy is relative to fcc Ca and tetragonal In.", "Our list of phases has no other structure of this formula, so none was compared."], "values": {"formation_energy_eV_per_atom": -0.347, "energy_above_hull_meV_per_atom": 41, "cohesive_energy_eV_per_atom": 2.68, "band_gap_eV": 0.0, "states_at_fermi_level_per_eV_per_atom": 0.35, "unenhanced_sommerfeld_coefficient_mJ_per_K2_per_mol_of_atoms": 0.83, "density_g_per_cm3": 6.06, "volume_Å3_per_atom": 27.06, "magnetic_order": "none", "dimensions_of_bonding": 3, "is_polar": false, "nearest_neighbours_Å": {"In–In": 2.83, "Ca–In": 3.42}, "neighbours": {"Ca1": "12 In (8 at 3.49 and 4 at 3.80 Å)", "Ca2": "14 In at 3.42 to 3.89 Å", "In1": "8 In (4 at 3.23 and 4 at 3.27 Å) and 4 Ca at 3.56 Å [cuboctahedron]", "In2": "8 In (2 at 3.01, 4 at 3.17 and 2 at 3.23 Å) and 2 Ca at 3.42 Å", "In3": "6 In at 2.96 to 3.27 Å and 4 Ca (2 at 3.53, 1 at 3.80 and 1 at 3.89 Å) [2 more In at 3.73 Å]", "In4": "5 In at 2.83 to 3.01 Å and 4 Ca (2 at 3.49 and 2 at 3.52 Å)"}, "lowest_mixture_of_other_formulas": [{"formula": "CaIn2", "space_group": "P6_3/mmc", "share_of_atoms": 0.643, "formation_energy_eV_per_atom": -0.594, "structure_is_from": "the Materials Project"}, {"formula": "In", "space_group": "Cmce", "share_of_atoms": 0.357, "formation_energy_eV_per_atom": -0.019, "lies_below_the_elements_reference": true, "structure_is_by_analogy": true}], "energy_above_that_mixture_meV_per_atom": 41}, "structure": {"cell": {"a": 4.77, "b": 11.469, "c": 13.849}, "sites": [["Ca", "2a", 0, 0, 0], ["Ca", "4i", 0, 0, 0.3091], ["In", "2d", 0.5, 0, 0.5], ["In", "4h", 0, 0.1897, 0.5], ["In", "8l", 0, 0.2787, 0.149], ["In", "8l", 0, 0.3766, 0.3469]], "relaxed_in": "r²SCAN", "before_relaxation": {"source": "a calculated one from the Alexandria database", "space_group": "Immm", "cell": {"a": 4.763, "b": 11.618, "c": 14.061}, "sites": [["Ca", "2a", 0, 0, 0], ["Ca", "4i", 0, 0, 0.3033], ["In", "2d", 0.5, 0, 0.5], ["In", "4h", 0, 0.1815, 0.5], ["In", "8l", 0, 0.2834, 0.1532], ["In", "8l", 0, 0.3755, 0.3538]]}}, "notes_on_the_results": {"notes": ["The relaxed crystal is itself among the listed phases, one built by analogy with a form of Sr₃In₁₁.", "No moments survive from a start with parallel spins."]}, "run_times": {"relaxation_and_ground_state": ["The learned potential PET-MAD, first guess at the structure, which DFT may not use (14 atoms): 11 s on 4 vCPUs (Intel Xeon).", "r²SCAN single point, 3 runs (14 atoms): from 7 s (81 k-points, light settings) to 13 s (81 k-points, spin-polarised, light settings) on 4 vCPUs (AMD EPYC), summing to 31 s.", "r²SCAN single point (14 atoms, 288 k-points): 10 s on 16 vCPUs (Intel Xeon).", "r²SCAN relaxation, 2 runs (14 atoms, 5 steps): 23 s (288 k-points) and 24 s (135 k-points) on 16 vCPUs.", "r²SCAN single point with band energies (14 atoms, 135 k-points, bands at 118 k-points): 28 s on 16 vCPUs (AMD EPYC).", "Together these used 25 vCPU-minutes."]}}